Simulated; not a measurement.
{"film": "amorphous Sn–Zn oxide (Sn:Zn = 1:2)", "defect": "a proton", "series": "Protons in whole cells of amorphous oxides, from film to film", "method": "Plane-wave PAW DFT in our DFT code, at the one k-point (¼, ¼, ¼) and at the film's own fixed lattice. r²SCAN found the structures, with the middle of a smooth cutoff at 330 eV in the searches and then at 540 eV. HSE06, DD-PBE0 and HISS are single points at those structures, at 510 eV. DD-PBE0 has 1/ε∞ = 0.269 of exact exchange, by the film's calculated ε∞, and HISS is a double range-separated hybrid. An even number of electrons was relaxed without spin, and then tested for a lower magnetic state in r²SCAN, but not in the hybrids. \"HSE06, relaxed\" has each structure converged again in HSE06. The search alone was at the k-point (½, ½, ½). A site is named by the metals about its O in the perfect film. The proton was relaxed from three starts on every O, and from more on the lower ones, with no anneal of the film. The hydride was relaxed in holes throughout the cell, and again about the lowest. A minimum or a hop wasn't kept if its atoms that move over 0.5 Å are 20 or more, and form a chain across the cell, and so join their own images. A glass can relax for good when it's disturbed. So at low or limiting minima the defect was undone and the film relaxed, and any gain of over 0.05 eV was added back there, and at each minimum that is nearer to that film than to the first. That test can miss a gain, so a low site may still owe some of its depth to one. It can also find a gain that a form hadn't taken, which puts that form too high. At −1, H was also searched throughout the cell as a hydroxyl beside two electrons that metals trap, mostly by drawing two metals together as the O between them made way, or by making room for a lone pair on any Sn, Sb or Ge. That search was at (¼, ¼, ¼), and passed over any form whose undoing left the glass itself lower. Each such form has its own correction for images. It had no hops, so how fast it arises is unknown. The table's energies are r²SCAN single points at 540 eV on the search's structures. An O's lowest minimum may also be one that the search for hops came upon, and the low sites were searched hardest. The cell's lowest were relaxed again at 540 eV. A formation energy has the Fermi level at the same method's conduction edge, with the atoms at rest, counts O from ½O₂ and H from ½H₂, and has Kumagai and Oba's correction for a charge's images, as the mean over the cell's converged structures at that charge. The level is the Fermi level at which the lowest forms that were found at the two charges tie, wherever they lie in the cell. It's counted from that edge, so one in the gap is negative. Lengths, charges and harmonic wavenumbers are r²SCAN's. A metal counts as bonded to O and to H within 2.6 and 2.35 Å for Sn and 2.5 and 2.25 Å for Zn. A bond to O is broken or made if it passes that by 0.15 Å on both sides.", "film's_making": "The film is modelled by 6 cubic and periodic cells of 154 atoms, with no surface and no hydrogen of their own. They're fully oxidised (Sn at +4, Zn at +2), so no cation dopes them, and they have no carriers. A learned potential cooled each from a melt, at 30 K/ps from 1,900 to 700 K, at no pressure. Its cations began mixed at random, and cells so small can't show whether they would separate. 1 more of this film's cells was dropped for beginning to crystallise. r²SCAN relaxed the cells to zero pressure, though a cube keeps a shear stress, mostly of 1 to 2 GPa, and aged them: it put a vacancy (neutral, and +2) or a proton at each O, or a hydride beside each metal atom, relaxed, undid that and relaxed again, and kept forms that were over 0.04 eV lower with no O–O or metal–metal bond. A wider search can still find lower ones. A sputtered or ALD film isn't made so, and its structure may differ.", "known_errors": "The following tests are of the same methods in amorphous In–Ga–Zn oxides, and not in this film. In six cells of different compositions, r²SCAN's search for the proton went on with more starts at every O and about 70% more hops, which lowered the lowest site in one, by 0.06 eV. An anneal by a learned potential, of 32 ps at up to 900 K, then led to a deeper site in two, by 0.12 and 0.18 eV (9 and 15% of the long-range barrier), or in all six, by up to 0.5, if changes that span the cell count. None of those cells was of lowered density. Some of a site's depth in a hybrid may be a gain of the film's that r²SCAN lacks. The remaining tests were of defects at single sites in such films. Forms in five compositions were relaxed again in cells eight times as large, in r²SCAN at the lower cutoff and with no new search. Some bare vacancies then gave their electrons to the band, and fell by 0.4 to 1.5 eV (30% of r²SCAN's gap or more), so the small cell can hold forms that a film wouldn't. They were all three neutral ones whose filled level lay within 0.3 eV of the conduction edge, three of 13 from there to 0.7, and seven of nine at +1 within 0.6, but none of 13 deeper forms. With electrons kept at the defect, 39 levels moved by 0.05 eV (root mean square; 4% of that gap), and 81 formation energies by 0.06, but 20 others, in which more than five atoms move over 0.5 Å, by 0.18 (15%). At the same structures, 16 r²SCAN levels differed in VASP by 0.04 eV, and 40 formation energies by 0.07 (root mean squares; 3 and 5% of the gap). From each method's conduction edge, 29 levels lay on average 0.57 eV higher in r²SCAN than in the RPA with G₀W₀'s edge, and 0.40 higher in HSE06 (19 and 14% of G₀W₀'s gap). DD-PBE0's and HISS's differed from the RPA's by 2 and 5% of it (root mean squares), though their gaps are 17% wider. Those tests were made before the hydroxyl was searched at −1. With about twice the starts its energy stayed within 0.05 eV at 17 of 24 sites, fell at six, by up to 0.3 eV (about 25% of r²SCAN's gap), and rose at one, by 0.4. A site then also starts from the whole cell's other minima, which lowered about one in eight, by a median of 0.3 eV and up to 1.2. Others may be missed by as much. In cells eight times as large, 20 forms with two electrons trapped beside one H were relaxed again too. Five of the nine whose filled level lay over r²SCAN's conduction edge or within 0.3 eV of it gave them to the band, but none of 11 deeper ones. With their electrons kept, their levels moved by 0.05 eV (root mean square; 3% of r²SCAN's gap). With the hydroxyl, 13 r²SCAN levels differed in VASP by 0.02 eV (2% of the gap), and 11 lay on average 0.57 eV over the RPA's, HSE06's 0.36 over, DD-PBE0's 0.04 under and HISS's 0.06 over (19, 12, 1 and 2% of G₀W₀'s gap). The correction for images puts its whole charge at the H, which by a model of two point charges lowers its level by about 0.02 eV.", "lab_check": "Nothing that this method gives for defects in this film has been checked against measurements. Against six measured amorphous oxides with Sn or Mg, HSE06's gaps were on average 31% too narrow, and HISS's and DD-PBE0's 12 and 15% off (root mean squares). What follows is of the same method in oxides of In, Ga and Zn alone. We found no measured thermodynamic level or formation energy of this defect in an amorphous film, so those and their trends with composition are unchecked. r²SCAN and HSE06 make H a shallow donor in crystalline ZnO, In₂O₃ and β-Ga₂O₃, as H or muonium is observed to be, while DD-PBE0 and HISS put its (+1/−1) level 0.3 eV under β-Ga₂O₃'s conduction edge. In dense amorphous InGaZnO₄ each method makes the lowest H⁺ stabler than the lowest H⁻ up to the conduction edge, in all eight cells, and in HSE06 no neutral atom was stable at any of 58 sites, as measured carriers and muons imply. A hydroxyl beside two trapped electrons, which was searched after that check, is stabler than the cell's lowest H⁺ at the edge in one of them in DD-PBE0 and HISS, and in none in r²SCAN or HSE06. With no bar set, H⁻'s filled level there (at the 50 or so sites where it stood out from the valence band) was on average 27% shallower in HSE06 than a measured state that grows with H but may be OH's, and 3 to 6% deeper in HISS and DD-PBE0. Five of hydrogen's harmonic wavenumbers in crystalline ZnO and In₂O₃ were 5.3% from measured ones in r²SCAN (root mean square, with the stretches' anharmonicity taken out), which just misses our bar of 5%. HSE06's gap of amorphous InGaZnO₄ is 21% under measured ones, and DD-PBE0's and HISS's are 8 to 9% over.", "cell": {"name": "cell 3", "atoms": "Sn22 Zn44 O88", "side_Å": 12.43, "film's_density_g/cm³": 5.98, "defects_per_cm³": "5e+20"}, "table_in_r²SCAN": {"columns": "the O and its metals; and at its lowest minimum, H's distances to that O and to the next in Å, the furthest move of an atom of the film in Å, and the energy. Energies are in eV, over the table's lowest.", "rows": ["66 SnZn2 0.979 2.05 0.5 0.53", "67 SnZn3 0.990 1.68 0.5 0.72", "68 Sn3 1.013 1.52 0.5 0.72", "69 Sn3Zn 0.996 1.69 0.4 1.56", "70 Sn2Zn2 1.033 1.59 0.6 1.78", "71 SnZn3 0.973 2.04 0.5 0.80", "72 SnZn2 1.043 1.57 0.4 0.40", "73 SnZn2 0.971 2.29 0.2 0.82", "74 Sn2Zn 0.971 2.59 1.8 0.38", "75 Sn3 1.040 1.48 0.3 0.59", "76 SnZn2 1.002 1.67 0.5 0.78", "77 SnZn2 1.022 1.55 1.3 0.47", "78 Sn2Zn 0.980 2.01 0.2 1.17", "79 Sn2Zn 0.982 2.01 1.2 0.94", "80 Sn2Zn 1.016 1.54 0.3 0.50", "81 SnZn3 0.985 1.80 0.5 0.73", "82 Zn4 0.973 2.13 1.2 0.11", "83 SnZn3 0.974 1.97 0.9 1.25", "84 Sn2Zn 0.972 2.37 0.4 0.46", "85 Zn3 0.991 1.78 0.5 0.33", "86 SnZn2 0.974 2.10 1.5 0.35", "87 Sn2Zn 0.972 2.37 0.3 1.06", "88 Sn3Zn 1.024 1.49 0.3 0.69", "89 SnZn2 0.982 2.07 1.7 0.36", "90 Sn2Zn 0.977 1.88 0.5 0.65", "91 SnZn3 0.980 1.89 0.9 0.66", "92 SnZn3 0.974 2.21 1.0 1.15", "93 Sn2Zn 1.007 1.79 0.4 0.66", "94 Sn2Zn2 1.017 1.60 0.9 0.61", "95 SnZn3 0.991 1.75 1.4 0.65", "96 Sn2Zn2 1.000 1.77 0.6 0.19", "97 Zn3 0.996 1.74 0.7 0.17", "98 SnZn3 1.009 1.68 0.8 0.94", "99 SnZn3 0.975 2.17 0.7 0.44", "100 SnZn3 0.971 2.21 1.1 0.58", "101 SnZn2 0.988 1.81 1.0 0.08", "102 SnZn2 0.975 2.15 0.5 0.64", "103 Sn2Zn 1.039 1.56 0.8 0.98", "104 Sn3 1.017 1.64 0.2 0.96", "105 SnZn3 0.978 2.21 0.8 1.55", "106 SnZn3 0.971 2.34 0.5 1.12", "107 SnZn3 0.985 1.69 0.9 0.77", "108 SnZn3 0.981 1.95 0.9 1.22", "109 SnZn3 0.990 1.71 0.6 1.37", "110 SnZn3 0.988 1.64 0.5 0.86", "111 Sn2Zn 0.971 2.34 0.7 0.85", "112 SnZn2 0.991 1.88 0.2 1.00", "113 SnZn3 0.971 2.25 1.7 0.46", "114 Sn2Zn 1.020 1.57 0.4 0.56", "115 Zn4 0.966 2.44 0.7 0.01", "116 Sn2Zn 0.975 2.21 0.2 0.86", "117 SnZn3 1.022 1.58 0.7 0.52", "118 Sn4 0.990 1.75 0.5 1.25", "119 Sn2Zn 1.020 1.58 0.6 0.86", "120 Zn4 0.983 1.95 0.7 1.12", "121 SnZn2 0.981 1.97 0.3 0.00", "122 SnZn2 0.976 2.23 0.3 0.50", "123 SnZn3 0.979 1.81 0.8 0.92", "124 Sn3Zn 0.979 1.77 0.3 1.07", "125 SnZn2 0.998 1.59 0.9 0.09", "126 SnZn2 0.972 2.34 0.8 0.50", "127 Sn2Zn 0.992 1.69 0.8 0.75", "128 Sn2Zn2 0.982 1.87 0.4 0.95", "129 SnZn3 1.015 1.63 1.3 1.17", "130 SnZn3 0.976 2.27 1.5 0.84", "131 Sn2Zn 0.993 1.76 0.5 0.37", "132 Zn4 0.969 2.29 1.6 0.58", "133 SnZn3 1.006 1.70 0.7 0.69", "135 Sn2Zn 0.986 1.71 0.9 0.72", "136 SnZn3 0.990 1.98 0.7 0.78", "137 Sn2Zn 0.974 2.66 0.3 0.87", "138 SnZn3 0.976 1.83 0.8 0.52", "139 SnZn3 0.975 2.36 2.0 0.35", "140 SnZn3 0.984 1.94 0.7 0.91", "141 Sn2Zn2 0.995 1.74 0.8 1.39", "142 SnZn2 0.998 1.76 0.4 0.52", "143 Sn2Zn 0.987 1.89 1.7 0.33", "144 Zn4 0.976 2.01 1.9 0.40", "145 SnZn3 1.029 1.56 0.7 0.25", "146 Sn2Zn 1.009 1.67 0.9 0.26", "147 SnZn2 0.971 2.34 0.3 0.60", "148 SnZn2 0.975 2.25 1.0 0.09", "149 Sn2Zn2 1.001 1.80 0.8 1.41", "150 SnZn2 0.976 2.21 0.6 0.80", "151 Sn3 0.989 1.88 0.3 1.16", "152 Sn2Zn2 0.974 2.33 1.1 1.21", "153 SnZn2 0.968 2.44 0.4 0.50"], "mean_eV": 0.72, "standard_deviation_eV": 0.38, "mean_by_metals_eV": {"Zn4": "0.44 at 5 sites", "SnZn2": "0.48 at 19 sites", "Sn2Zn": "0.70 at 19 sites", "SnZn3": "0.82 at 27 sites", "Sn3": "0.86 at 4 sites", "Sn2Zn2": "1.08 at 7 sites", "Sn3Zn": "1.11 at 3 sites"}}, "O_on_which_no_minimum_was_kept": {"Sn2Zn": 1}, "cell's_gap_eV": {"r²SCAN": 1.36, "HSE06": 2.47, "DD-PBE0": 3.35, "HISS": 3.37, "HSE06, relaxed": 2.56}, "lowest_at_charge_+1": [{"site": "O 121 (SnZn2)", "its_metals_in_the_perfect_film_(and_how_many_O_each_has)": "Zn at 1.94 Å (4 O), Zn at 1.97 Å (4 O), Sn at 2.02 Å (6 O)", "hydrogen_is": "a hydroxyl", "hydrogen": [{"nearest_O_Å": 0.982, "next_O_Å": 1.96, "between_those_O_Å": 2.89, "nearest_O's_metals": "Zn at 2.07 Å (4 O), Sn at 2.17 Å (6 O), Zn at 2.27 Å (5 O)", "Bader_charge_e": 0.61}], "H's_wavenumbers_cm⁻¹": [3443, 973, 904], "film's_change": {"furthest_move": "Zn by 0.32 Å"}, "atoms_within_3.5_Å_xyz": "H 0.00 0.00 0.00; O -0.21 0.67 0.69; O 1.10 -0.95 -1.32; Sn 1.54 0.49 1.95; O -1.86 -1.02 -1.44; Zn -1.81 0.00 1.83; Zn -0.27 2.53 -0.61; O 1.53 -1.48 1.59; O -0.22 1.61 -2.35; Sn -0.27 -2.35 -1.60; Zn 0.98 0.17 -2.84; O 3.03 0.49 0.42; Zn 2.81 -1.33 -0.40; O -0.81 -3.05 0.11; O -1.35 -1.75 2.52; Sn -2.04 0.60 -2.66", "formation_energy_eV": {"r²SCAN": -1.12, "HSE06": -0.94, "DD-PBE0": -0.57, "HISS": -0.58, "HSE06, relaxed": -0.89}}, {"site": "O 115 (Zn4)", "its_metals_in_the_perfect_film_(and_how_many_O_each_has)": "Zn at 1.97 Å (4 O), Zn at 2.01 Å (4 O), Zn at 2.10 Å (5 O), Zn at 2.16 Å (5 O)", "hydrogen_is": "a hydroxyl", "hydrogen": [{"nearest_O_Å": 0.966, "next_O_Å": 2.44, "between_those_O_Å": 3.4, "nearest_O's_metals": "Zn at 2.01 Å (4 O), Zn at 2.06 Å (6 O), Zn at 2.23 Å (5 O)", "Bader_charge_e": 0.55}], "H's_wavenumbers_cm⁻¹": [3724, 770, 680], "film's_change": {"furthest_move": "Zn by 0.73 Å", "move_over_0.5_Å": "1 Zn", "bonds_broken": "1 Zn–O"}, "atoms_within_3.5_Å_xyz": "H 0.00 0.00 0.00; O -0.73 0.61 0.19; Zn -2.38 -0.49 -0.10; O 1.82 -1.41 -0.81; Zn -0.58 0.81 2.23; O 0.87 -0.91 2.26; Zn 2.28 -0.83 0.97; Zn 1.07 -0.53 -2.34; Zn -0.09 2.73 0.01; O -1.59 -2.24 0.14; O -0.09 2.10 -2.08; Zn -0.81 -2.04 2.02; O 0.49 2.34 1.91; Zn -1.64 0.93 -2.68; O -0.63 -0.75 -3.19; O -3.09 0.86 -1.34", "formation_energy_eV": {"r²SCAN": -1.11, "HSE06": -1.0, "DD-PBE0": -0.64, "HISS": -0.76, "HSE06, relaxed": -0.96}}, {"site": "O 125 (SnZn2)", "its_metals_in_the_perfect_film_(and_how_many_O_each_has)": "Zn at 1.86 Å (5 O), Sn at 1.96 Å (6 O), Zn at 2.01 Å (4 O)", "hydrogen_is": "a hydroxyl", "hydrogen": [{"nearest_O_Å": 0.997, "next_O_Å": 1.59, "between_those_O_Å": 2.58, "nearest_O's_metals": "Zn at 1.95 Å (5 O), Sn at 2.00 Å (6 O), Zn at 2.31 Å (5 O)", "Bader_charge_e": 0.63}], "H's_wavenumbers_cm⁻¹": [3002, 1216, 949], "film's_change": {"furthest_move": "O by 0.95 Å", "move_over_0.5_Å": "6 O and 3 Zn", "bonds_broken": "3 Sn–O and 3 Zn–O", "bonds_made": "1 Sn–O and 5 Zn–O"}, "atoms_within_3.5_Å_xyz": "H 0.00 0.00 0.00; O 0.29 -0.53 -0.79; O -0.69 0.74 1.23; Zn -1.05 2.15 0.03; O 0.24 2.06 -1.31; O -0.56 -2.05 1.36; Sn -0.33 -2.43 -0.62; Zn 0.40 0.38 -2.52; Sn -2.25 -0.47 1.21; O 2.38 0.73 0.83; Zn 0.80 0.53 2.54; Zn 2.54 -0.95 -0.50; O -2.41 -1.46 -0.51; Sn 2.24 2.02 -0.75; O 2.38 0.39 -2.09; O 1.70 -2.71 -0.53; O -2.68 1.53 -1.09", "formation_energy_eV": {"r²SCAN": -1.03, "HSE06": -0.99, "DD-PBE0": -0.64, "HISS": -0.78, "HSE06, relaxed": -0.95}}], "lowest_H⁻_at_charge_−1,_from_146_starts": [{"hydrogen_is": "H on metal", "hydrogen": [{"nearest_O_Å": 2.598, "its_metals": "Zn at 1.67 Å (3 O), Zn at 1.69 Å (4 O)", "Bader_charge_e": -0.45}], "H's_wavenumbers_cm⁻¹": [1597, 1057, 514], "film's_change": {"furthest_move": "O by 1.79 Å", "move_over_0.5_Å": "2 O and 1 Zn", "bonds_broken": "1 Sn–O and 2 Zn–O", "bonds_made": "2 Zn–O"}, "atoms_within_3.5_Å_xyz": "H 0.00 0.00 0.00; Zn -1.16 -1.11 -0.47; Zn 0.46 0.10 1.63; Zn 1.13 1.88 -0.52; O 2.38 0.28 -1.00; O -1.98 0.10 -1.79; O 1.56 1.65 1.50; O -2.71 -0.82 0.76; O -0.43 -2.91 -0.34; O -0.68 -1.44 2.54; O 1.95 -1.50 1.78; O 0.64 1.52 -2.58; O -1.13 1.27 2.56; Zn 0.37 -2.70 1.52; O -0.51 3.08 -0.66; Zn -2.10 2.10 -1.36; Zn -0.59 0.19 -3.23; Zn 3.11 -1.07 0.20; Zn 2.11 -0.99 -2.47", "formation_energy_eV": {"r²SCAN": 0.75, "HSE06": 0.58, "DD-PBE0": 0.18, "HISS": 0.08, "HSE06, relaxed": 0.54}}, {"hydrogen_is": "H on metal", "hydrogen": [{"nearest_O_Å": 2.558, "its_metals": "Zn at 1.61 Å (4 O), Sn at 2.04 Å (5 O)", "Bader_charge_e": -0.44}], "H's_wavenumbers_cm⁻¹": [1600, 1022, 654], "film's_change": {"furthest_move": "Sn by 0.42 Å"}, "atoms_within_3.5_Å_xyz": "H 0.00 0.00 0.00; Zn 0.84 -0.89 1.05; Sn -1.44 0.91 1.13; O -2.34 0.74 -0.74; O 0.19 0.65 2.51; O -0.50 2.58 0.68; O -2.23 -0.91 1.26; O 1.14 -2.49 -0.58; O 2.26 1.15 -1.45; Zn -2.82 -1.15 -0.58; O 2.79 -0.99 1.15; O 0.05 -2.32 2.19; Zn 3.17 0.68 0.18; O -1.71 -1.77 -2.18; Zn 0.99 2.45 2.02; Sn 0.19 -2.40 -2.34", "formation_energy_eV": {"r²SCAN": 0.88, "HSE06": 0.71, "DD-PBE0": 0.32, "HISS": 0.27, "HSE06, relaxed": 0.68}}], "level_(+1/−1)_with_H⁻_alone_at_−1,_from_the_conduction_edge_eV": {"r²SCAN": 0.94, "HSE06": 0.79, "DD-PBE0": 0.41, "HISS": 0.43, "HSE06, relaxed": 0.75}, "methods_agree_on_its_sign": true, "lowest_hydroxyls_beside_two_trapped_electrons_at_charge_−1,_from_419_starts": [{"hydrogen_is": "a hydroxyl", "hydrogen": [{"nearest_O_Å": 1.017, "next_O_Å": 1.5, "between_those_O_Å": 2.51, "nearest_O's_metals": "Zn at 1.95 Å (3 O), Zn at 2.02 Å (5 O), Zn at 2.05 Å (4 O)", "Bader_charge_e": 0.63}], "trapped_electrons": {"of_the_highest_filled_level": "Sn with 5 O has 18% (and gains 0.75 e), Zn with 3 O has 18% (and gains 0.40 e)", "closest_of_those_metals": "Sn–Zn at 2.52 Å, against 3.34 in the perfect film"}, "H's_wavenumbers_cm⁻¹": [2679, 1232, 1118], "film's_change": {"furthest_move": "O by 2.25 Å", "move_over_0.5_Å": "5 O and 2 Zn", "bonds_broken": "4 Sn–O and 3 Zn–O", "bonds_made": "1 Sn–O and 5 Zn–O"}, "atoms_within_3.5_Å_xyz": "H 0.00 0.00 0.00; O 0.45 -0.37 -0.83; O -0.56 0.37 1.34; Zn 2.22 -0.64 -0.07; Zn -0.69 -1.92 -1.56; Zn 1.28 1.07 -1.97; Sn -2.55 0.14 0.79; O -2.20 -1.61 -0.29; O -2.28 1.55 -0.60; Sn -0.34 -1.14 2.84; O -0.21 2.37 -1.98; Zn -1.74 1.13 -2.46; O -0.29 -2.79 1.62; Zn -0.95 1.92 2.59; O -1.46 -0.79 -2.96", "formation_energy_eV": {"r²SCAN": -0.08, "HSE06": -0.46, "DD-PBE0": -0.88, "HISS": -1.13, "HSE06, relaxed": -0.49}, "notes": ["The film doesn't go back once this form is undone, but in r²SCAN stays 2.08 eV over where it began, which could hide a gain of its own."]}, {"hydrogen_is": "a hydroxyl", "hydrogen": [{"nearest_O_Å": 0.971, "next_O_Å": 2.1, "between_those_O_Å": 3.03, "nearest_O's_metals": "Zn at 1.96 Å (4 O), Zn at 2.00 Å (4 O)", "Bader_charge_e": 0.59}], "trapped_electrons": {"of_the_highest_filled_level": "Sn with 3 O has 15% (and gains 0.93 e), Zn with 3 O has 9% (and gains 0.24 e)", "closest_of_those_metals": "Sn–Zn at 2.70 Å, against 2.90 in the perfect film"}, "H's_wavenumbers_cm⁻¹": [3644, 974, 574], "film's_change": {"furthest_move": "O by 1.51 Å", "move_over_0.5_Å": "2 O", "bonds_broken": "2 Sn–O and 2 Zn–O", "bonds_made": "4 Zn–O"}, "atoms_within_3.5_Å_xyz": "H 0.00 0.00 0.00; O 0.94 0.24 0.08; O -2.00 -0.38 0.50; Zn 1.78 -0.10 -1.70; O -1.38 1.12 -1.70; Zn 1.14 2.08 0.73; Zn -1.92 1.47 1.08; O -0.34 2.24 2.06; Sn -2.69 -0.38 -1.51; O -1.51 -1.97 -2.10; O 2.74 -1.68 -0.99; O 0.74 -0.42 -3.30; O 0.33 3.37 -0.51; Sn 2.66 -1.90 1.02", "formation_energy_eV": {"r²SCAN": -0.05, "HSE06": -0.29, "DD-PBE0": -0.67, "HISS": -0.53, "HSE06, relaxed": -0.33}, "notes": ["The film doesn't go back once this form is undone, but in r²SCAN stays 0.12 eV over where it began, which could hide a gain of its own."]}, {"hydrogen_is": "a hydroxyl", "hydrogen": [{"nearest_O_Å": 0.965, "next_O_Å": 2.39, "between_those_O_Å": 2.8, "nearest_O's_metals": "Zn at 1.95 Å (4 O), Sn at 2.31 Å (5 O)", "Bader_charge_e": 0.57}], "trapped_electrons": {"of_the_highest_filled_level": "Sn with 5 O has 21% (and gains 0.78 e), Zn with 4 O has 15% (and gains 0.27 e)", "closest_of_those_metals": "Sn–Zn at 2.66 Å, against 3.35 in the perfect film"}, "H's_wavenumbers_cm⁻¹": [3743, 757, 613], "film's_change": {"furthest_move": "O by 2.36 Å", "move_over_0.5_Å": "3 O and 1 Zn", "bonds_broken": "3 Zn–O", "bonds_made": "3 Zn–O"}, "atoms_within_3.5_Å_xyz": "H 0.00 0.00 0.00; O 0.35 0.28 0.86; O -2.34 0.45 0.10; O 0.64 -0.90 -2.25; Zn 0.80 -1.01 2.25; Sn -1.50 1.01 2.02; O -1.72 -2.07 -1.19; Sn 0.19 -2.67 -1.26; O -1.92 -1.01 2.19; O 1.12 -2.87 0.48; O 2.84 1.15 -0.61; Sn 1.96 0.64 -2.36; Zn -2.84 -1.36 0.49; Zn 1.86 2.79 -0.31; Zn 3.20 0.42 1.16; O 1.07 2.50 -2.12; O 0.18 0.62 3.43", "formation_energy_eV": {"r²SCAN": 0.13, "HSE06": -0.07, "DD-PBE0": -0.43, "HISS": -0.3, "HSE06, relaxed": -0.11}, "notes": ["Here, in r²SCAN, the highest filled level lies over the conduction edge or within 0.3 eV of it, so in a larger cell the band may take its electrons.", "The film doesn't go back once this form is undone, but in r²SCAN stays 1.27 eV over where it began, which could hide a gain of its own."]}], "that_level_with_the_lower_of_H⁻_and_a_hydroxyl_beside_two_trapped_electrons_eV": {"r²SCAN": 0.52, "HSE06": 0.27, "DD-PBE0": -0.12, "HISS": -0.17, "HSE06, relaxed": 0.23}, "methods_agree_on_that_one's_sign": false, "notes": ["The defect was undone at 76 minima of charge +1, and the film gained under 0.05 eV at each."], "run_times": ["rough r²SCAN relaxations of a search, in our DFT code, 180 runs (154 to 155 atoms): 77 to 2,724 s each on 4 vCPUs (AMD EPYC, Intel Xeon).", "r²SCAN single points at the search's sites, with the search for lower states, in our DFT code, 4 runs (155 atoms): 53 to 98 s each on one H100.", "r²SCAN relaxation and single point, in our DFT code, 16 runs (154 to 155 atoms): 145 to 446 s each on 8 vCPUs (AMD EPYC, Intel Xeon).", "single points in HSE06, DD-PBE0, HISS, with the search for lower states, in our DFT code, 23 runs (154 to 155 atoms): 37 to 76 s each on one H100.", "HSE06 relaxation and single point, in our DFT code, 13 runs (154 to 155 atoms): 22 to 34 s each on one H100.", "single points in r²SCAN, HSE06, DD-PBE0, HISS, with the search for lower states, in our DFT code (154 atoms): 2,688 s on 32 vCPUs (Intel Xeon).", "single points in HSE06, with the search for lower states, in our DFT code (154 atoms): 1,592 s on 32 vCPUs (Intel Xeon).", "the whole cell's rough r²SCAN force constants, by finite differences, in our DFT code, 17 runs (155 atoms): 109 to 160 s each on one H100.", "r²SCAN saddle search and single point, in our DFT code, 10 runs (155 atoms): 228 to 516 s each on 8 vCPUs (AMD EPYC, Intel Xeon).", "HSE06 saddle search and single point, in our DFT code, 10 runs (155 atoms): 28 to 43 s each on one H100.", "the molecule H₂ in each method, in our DFT code (2 atoms): 237 s on 8 vCPUs (Intel Xeon).", "r²SCAN force constants by finite differences, in our DFT code, 12 runs (155 atoms): 211 to 1,471 s each on 8 vCPUs (AMD EPYC, Intel Xeon)."]}